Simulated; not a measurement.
{"formula": "CaZnOS", "space_group": "P6_3mc", "property": "an insulator's quasiparticle gap, as photoemission measures it", "method": {"name": "G₀W₀, starting from the crystal as relaxed in r²SCAN", "program": "dft", "settings": {"start": "PBE"}, "as_run": ["G₀W₀ from PBE, by the DFT code, on the structure that r²SCAN relaxed in the DFT code, with the screening's full dependence on frequency and without spin–orbit coupling or phonons."], "by_quantity": ["band gap, least direct gap: G₀W₀ from PBE"], "in_general": "One step of many-body perturbation theory corrects a starting functional's band edges for screened exchange and correlation. Excitons, phonons and spin–orbit coupling, which usually lower absorption edges, are left out. Started from r²SCAN it averaged 0.1 eV above 24 simple solids' measured gaps, and started from HSE06 0.3, scattering by 0.2. From r²SCAN, shallow filled d levels left gaps too narrow, by 1.4 eV in CuCl and 0.5 in ZnO, probably partly because our basis is incomplete. The DFT code calculates the quasiparticle levels. Our own scripts extrapolate them in plane waves and k-points, interpolate the corrections onto the crystal's denser bands, and for heavy atoms may estimate spin–orbit coupling from its effect in r²SCAN.", "caveats": ["One step of GW depends on its start. From PBE it usually leaves gaps too narrow, most with shallow filled d levels, or where it more than doubles PBE's gap."]}, "notes": ["G₀W₀ from PBE, by the DFT code, on the structure that r²SCAN relaxed in the DFT code, with the screening's full dependence on frequency and without spin–orbit coupling or phonons."], "structure": {"cell": {"a": 3.75, "c": 11.333}, "sites": [["Ca", "2b", "1/3", "2/3", 0], ["Zn", "2a", 0, 0, 0.229], ["O", "2a", 0, 0, 0.0616], ["S", "2b", "1/3", "2/3", 0.3107]], "relaxed_in": "r²SCAN", "starting_structure": "a calculated one from the Materials Project"}, "values": {"band_gap_by_G₀W₀_from_PBE_in_eV": 4.28, "least_direct_gap_by_G₀W₀_from_PBE_in_eV": 4.28, "excess_of_the_least_direct_gap_over_the_band_gap_by_G₀W₀_from_PBE_in_eV": 0}, "notes_on_the_results": {"notes": ["Band gap by G₀W₀: 4.28 eV, direct, at Γ.", "In PBE, G₀W₀'s two edge states lie 2.81 eV apart. With bare exact exchange in place of PBE's exchange and correlation they would lie 10.7 eV apart, so screening takes back 6.4 eV. The quasiparticles' weights Z are 0.77 at the top and 0.81 at the bottom.", "Convergence: 72 k-points, with the screening and the empty bands cut off at 100 eV, give an unconverged 4.18 eV. Extrapolating the mesh, from 32 and 72 points, changes that by +0.01 eV. Extrapolating the basis, by runs with harder PAW files and cutoffs of up to 260 eV on a coarser mesh, and by a remainder that is fitted to higher cutoffs in small cells, changes it by +0.09 eV. The numerical error is about ±0.06 eV, mostly from the basis."], "on_the_method": {"caveats": ["The numerical error is about ±0.06 eV, mostly from the basis."], "uncertainty_of_the_calculation": {"band gap": "0.06 eV"}}}, "run_times": {"this_calculation": ["G₀W₀@PBE quasiparticle energies with their ground state, 6 runs (8 atoms): from 6 s (4 k-points, 347 bands, 100 eV screening cutoff) to 4.2 min (72 k-points, 347 bands, 100 eV screening cutoff) on 4 vCPUs (AMD EPYC), summing to 7.9 min.", "r²SCAN single point with band energies (8 atoms, 72 k-points, bands at 14 k-points): 6 s on 4 vCPUs (AMD EPYC).", "r²SCAN+SOC single point with band energies (8 atoms, 72 k-points, with a search for the band edges over many further k-points): 9 s on 16 vCPUs (Intel Xeon).", "Together these used 34 vCPU-minutes."]}}